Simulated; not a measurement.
{"formula": "ZnSnO3", "space_group": "R3c", "property": "electric field gradients and quadrupole couplings", "method": {"name": "r²SCAN", "program": "our DFT code", "known_error": "In our tests on 74 crystals, 83 quadrupole couplings of various elements lay typically 10% from the measured ones, and within 25% four times in five, though small ones can be far off."}, "notes": ["The gradients are for atoms at rest. Vzz is the tensor's principal value of largest size. A coupling is the size of eQVzz/h, for the isotope's tabulated quadrupole moment Q (Stone, IAEA, INDC(NDS)-0833, 2021).", "Spin–orbit coupling is left out, which can move the gradients at and beside Sn. In our tests it moved some heavy elements' by next to nothing, and Bi's in Bi₂Se₃ by over half.", "The remaining notes are on the crystal's structure and ground state.", "The gap of an oxide of Zn, Cd, In or tetravalent Sn in r²SCAN is often half the real one."], "caution": "Some of these results are doubtful; see the notes after them.", "structure": {"cell": {"a": 5.27, "c": 14.021}, "sites": [["Zn", "6a", 0, 0, 0], ["Sn", "6a", 0, 0, 0.2179], ["O", "18b", 0.0358, 0.3569, 0.2876]], "relaxed_in": "r²SCAN", "starting_structure": "a calculated one from the Materials Project"}, "values": {"sites": {"Zn": {"Vzz_1e21_V_per_m2": 5.84, "asymmetry": 0.0, "Vzz_axis": "along c", "isotope": "67Zn", "quadrupole_coupling_size_MHz": 17.2, "highest_NQR_line_MHz": 5.16}, "Sn": {"Vzz_1e21_V_per_m2": 1.14, "asymmetry": 0.0}, "O": {"Vzz_1e21_V_per_m2": 6.51, "asymmetry": 0.93, "isotope": "17O", "quadrupole_coupling_size_MHz": 4.03, "highest_NQR_line_MHz": 1.08}}}, "ground_state": {"method": "r²SCAN", "program": "our DFT code", "energy_above_hull_meV_per_atom": 32, "magnetic_order": "none"}, "notes_on_the_results": {"notes": ["Where the asymmetry is near 1, Vzz's sign and axis say little.", "The remaining notes are on the crystal's structure and ground state.", "Only estimates put some other structures of this formula higher, so one may still be lower. They rest partly on a stored DFT result in VASP's r²SCAN+rVV10, shifted by a fit to the scale of our DFT code's r²SCAN, and partly on a structure that a learned potential relaxed, and DFT didn't."]}, "run_times": {"this_property": ["Our DFT code, r²SCAN single point with electric field gradients (10 atoms, 7×7×7 k-mesh): 6 s on 4 vCPUs (AMD EPYC)."]}}